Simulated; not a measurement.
{"formula": "NaRu(PO4)2", "space_group": "R-3", "property": "effective masses", "method": {"name": "r²SCAN without spin–orbit coupling or phonons, as the bare bands' conductivity masses, averaged over each edge's carriers at 300 K", "program": "The DFT code and BoltzTraP2 26.3.1"}, "notes": ["A carrier's mass is the harmonic mean over directions.", "The distance to the next band is the least at one k-point, among the states within 0.1 eV of the edge.", "The masses are averaged over magnetic domains.", "The moments are held in their order, which a real crystal may have lost at 300 K. Another order, even of nearly the same energy, can halve or double a heavy mass.", "Values are capped at 50 mₑ. A heavier mass is only rough, and the interpolation's noise can make it far too light.", "The remaining notes are on the crystal's structure and ground state.", "r²SCAN can choose the wrong magnetic order, or give one to a crystal that really has none."], "caution": "Some of these results are doubtful; see the notes after them.", "structure": {"cell": {"a": 4.735, "c": 23.452}, "sites": [["Na", "3a", 0, 0, 0], ["Ru", "3b", 0, 0, 0.5], ["P", "6c", 0, 0, 0.2397], ["O", "6c", 0, 0, 0.3029], ["O", "18f", 0.015, 0.374, 0.8818]], "relaxed_in": "r²SCAN", "starting_structure": "a calculated one, made by putting other elements into a structure from the Materials Project or the Crystallography Open Database and relaxing it with the learned potential PET-OMat"}, "values": {"electron_mass_mₑ": 3.7, "electron_masses_by_direction_mₑ": {"in the ab plane": 2.5, "along c": "over 50"}, "electron_density_of_states_mass_mₑ": 7.3, "effective_density_of_conduction_states_at_300_K_per_cm3": 4.9e+20, "distance_to_the_next_conduction_band_of_its_spin_eV": 0.11, "hole_mass_mₑ": 6.1, "hole_masses_by_direction_mₑ": {"in the ab plane": 4.5, "along c": 23}, "hole_density_of_states_mass_mₑ": 6.0, "effective_density_of_valence_states_at_300_K_per_cm3": 3.7e+20, "distance_to_the_next_valence_band_of_its_spin_eV": 0.19}, "ground_state": {"method": "r²SCAN", "program": "dft", "energy_above_hull_meV_per_atom": 53, "magnetic_order": "antiferromagnetic"}, "notes_on_the_results": {"notes": ["Electrons: 2.47 mₑ in the ab plane and 480 along c, with a harmonic mean of 3.70. Their density-of-states mass, with all bands and valleys, is 7.26 mₑ. At the edge's own wavevector, the next band of its spin lies 0.21 eV higher. Among the states within 0.1 eV of the edge, that vertical distance falls to about 0.11 eV.", "The gap of these bands, 0.90 eV, is well under HSE06's, 2.05, so their edges may be other states than the real ones, or have other shapes.", "The magnetic cell is twice as large as the crystal's primitive cell. That folds the bands, so the next band can be the same one, brought from another wavevector.", "The remaining notes are on the crystal's structure and ground state.", "A non-collinear magnetic order, of which none was calculated, is likely to be lower.", "Without a U, the gap in r²SCAN of a compound with moments on an open d shell can be several times too narrow.", "The ground state leaves out spin–orbit coupling, which is strong on Ru, and can change or remove the moments, and with them the order and any gap."], "on_the_method": {"known_error": "We have no test on magnets or on bands as narrow as its electrons' and holes', whose masses depend strongly on the functional, and whose real carriers often hop as small polarons."}}, "run_times": {"this_property": ["r²SCAN single point with band energies, 5 runs (24 atoms, 128 k-points, spin-polarised): from 48 s (bands at 300 k-points) to 75 s (bands at 320 k-points) on 16 vCPUs, summing to 5.1 min.", "BoltzTraP2, band interpolation and Boltzmann transport (24 atoms, 12 bands, 629 irreducible k-points): 9 s on 4 vCPUs (AMD EPYC).", "Together these used 82 vCPU-minutes."]}}